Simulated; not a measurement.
{"formula": "BaTm2O4", "space_group": "Pnma", "property": "shifts of the vibrations at Γ with pressure", "method": {"name": "harmonic modes at Γ, from force constants by perturbation theory in r²SCAN, in cells with 2% less and more volume, with the shape and atoms relaxed", "program": "Our DFT code, with our own scripts for the modes and their slopes", "known_error": "In our tests on 14 insulators without moments, half of 62 measured slopes, all under 10 cm⁻¹ per GPa, were met within 0.4, and nine in ten within 1.1."}, "notes": ["A Grüneisen parameter is −d ln ν/d ln V, and a slope is that times the frequency over the bulk modulus, both at zero pressure and 0 K.", "In our tests, two codes' Grüneisen parameters differed by up to 0.15 for lines above 170 cm⁻¹, and mostly by up to 0.4 for those from 90 to 150, and none under 90 was compared. For a line near 90 cm⁻¹ that pressure softens fast, they were −5.9 and −4.4.", "Polar modes are taken at their transverse frequencies.", "Our tests of these vibrations against measurement had no crystal with a partly filled 4f shell in the core.", "The remaining notes are on the crystal's structure and ground state.", "Tm is calculated as trivalent, with its 4f electrons held in the core, so their moment and levels are left out. Its PAW file is pslibrary's, regenerated with an added f projector that was set by agreement with VASP.", "Tm's empty 4f level may really lie below the conduction band, and narrow the gap.", "The gap in r²SCAN is usually too narrow, unless a real 4f level lies inside it."], "caution": "The crystal's structure or ground state is in some doubt; see the notes after the results.", "values": {"highest_mode_slope_cm-1_per_GPa": 5.4, "highest_mode_gruneisen_parameter": 1.25, "least_gruneisen_parameter_of_modes_from_50_cm-1": 0.3, "modes": [{"frequency_cm-1": 52, "symmetry": "Au", "allowed_in": "neither Raman nor infrared", "gruneisen_parameter": 2.2, "slope_cm-1_per_GPa": 0.8, "kinetic_energy_and_motion": "Tm 61%, Ba 33%"}, {"frequency_cm-1": 66, "symmetry": "B1g", "allowed_in": "Raman", "gruneisen_parameter": 3.4, "slope_cm-1_per_GPa": 1.7, "kinetic_energy_and_motion": "Ba 89%"}, {"frequency_cm-1": 67, "symmetry": "Au", "allowed_in": "neither Raman nor infrared", "gruneisen_parameter": 1.5, "slope_cm-1_per_GPa": 0.7, "kinetic_energy_and_motion": "Tm 82%"}, {"frequency_cm-1": 69, "symmetry": "B1u", "allowed_in": "infrared", "gruneisen_parameter": 2.0, "slope_cm-1_per_GPa": 1.0, "kinetic_energy_and_motion": "Tm 55%, Ba 38%"}, {"frequency_cm-1": 70, "symmetry": "B2u", "allowed_in": "infrared", "gruneisen_parameter": 2.8, "slope_cm-1_per_GPa": 1.4, "kinetic_energy_and_motion": "Tm 57%, Ba 41%"}, {"frequency_cm-1": 71, "symmetry": "B3g", "allowed_in": "Raman", "gruneisen_parameter": 2.8, "slope_cm-1_per_GPa": 1.5, "kinetic_energy_and_motion": "Ba 99%"}, {"frequency_cm-1": 72, "symmetry": "Ag", "allowed_in": "Raman", "gruneisen_parameter": 0.3, "slope_cm-1_per_GPa": 0.1, "kinetic_energy_and_motion": "Tm 68%, Ba 25%"}, {"frequency_cm-1": 73, "symmetry": "B3u", "allowed_in": "infrared", "gruneisen_parameter": 0.9, "slope_cm-1_per_GPa": 0.5, "kinetic_energy_and_motion": "Tm 53%, Ba 38%"}, {"frequency_cm-1": 79, "symmetry": "Au", "allowed_in": "neither Raman nor infrared", "gruneisen_parameter": 2.4, "slope_cm-1_per_GPa": 1.4, "kinetic_energy_and_motion": "Ba 54%, Tm 44%"}, {"frequency_cm-1": 80, "symmetry": "B1g", "allowed_in": "Raman", "gruneisen_parameter": 1.4, "slope_cm-1_per_GPa": 0.8, "kinetic_energy_and_motion": "Tm 96%"}, {"frequency_cm-1": 81, "symmetry": "B3u", "allowed_in": "infrared", "gruneisen_parameter": 0.7, "slope_cm-1_per_GPa": 0.4, "kinetic_energy_and_motion": "Tm 84%"}, {"frequency_cm-1": 86, "symmetry": "B3g", "allowed_in": "Raman", "gruneisen_parameter": 1.4, "slope_cm-1_per_GPa": 0.9, "kinetic_energy_and_motion": "Tm 97%"}, {"frequency_cm-1": 87, "symmetry": "B2u", "allowed_in": "infrared", "gruneisen_parameter": 1.8, "slope_cm-1_per_GPa": 1.1, "kinetic_energy_and_motion": "Tm 66%, Ba 32%"}, {"frequency_cm-1": 94, "symmetry": "Ag", "allowed_in": "Raman", "gruneisen_parameter": 1.9, "slope_cm-1_per_GPa": 1.3, "kinetic_energy_and_motion": "Ba 76%, Tm 24%"}, {"frequency_cm-1": 95, "symmetry": "B2g", "allowed_in": "Raman", "gruneisen_parameter": 1.2, "slope_cm-1_per_GPa": 0.8, "kinetic_energy_and_motion": "Tm 62%, Ba 36%"}, {"frequency_cm-1": 95, "symmetry": "B3g", "allowed_in": "Raman", "gruneisen_parameter": 1.5, "slope_cm-1_per_GPa": 1.1, "kinetic_energy_and_motion": "Tm 97%"}, {"frequency_cm-1": 98, "symmetry": "B1u", "allowed_in": "infrared", "gruneisen_parameter": 0.9, "slope_cm-1_per_GPa": 0.7, "kinetic_energy_and_motion": "Tm 86%"}, {"frequency_cm-1": 101, "symmetry": "B1g", "allowed_in": "Raman", "gruneisen_parameter": 1.4, "slope_cm-1_per_GPa": 1.0, "kinetic_energy_and_motion": "Tm 87%"}, {"frequency_cm-1": 102, "symmetry": "B2g", "allowed_in": "Raman", "gruneisen_parameter": 1.2, "slope_cm-1_per_GPa": 0.9, "kinetic_energy_and_motion": "Tm 54%, Ba 44%"}, {"frequency_cm-1": 117, "symmetry": "Ag", "allowed_in": "Raman", "gruneisen_parameter": 1.4, "slope_cm-1_per_GPa": 1.2, "kinetic_energy_and_motion": "Tm 50%, Ba 49%"}, {"frequency_cm-1": 120, "symmetry": "B3u", "allowed_in": "infrared", "gruneisen_parameter": 2.3, "slope_cm-1_per_GPa": 2.1, "kinetic_energy_and_motion": "Tm 59%, Ba 31%"}, {"frequency_cm-1": 125, "symmetry": "B1u", "allowed_in": "infrared", "gruneisen_parameter": 1.9, "slope_cm-1_per_GPa": 1.7, "kinetic_energy_and_motion": "Tm 68%, Ba 21%"}, {"frequency_cm-1": 130, "symmetry": "B2g", "allowed_in": "Raman", "gruneisen_parameter": 1.5, "slope_cm-1_per_GPa": 1.5, "kinetic_energy_and_motion": "Tm 45%, Ba 41%"}, {"frequency_cm-1": 142, "symmetry": "B1u", "allowed_in": "infrared", "gruneisen_parameter": 2.2, "slope_cm-1_per_GPa": 2.3, "kinetic_energy_and_motion": "Ba 53%, Tm 40%"}, {"frequency_cm-1": 153, "symmetry": "Ag", "allowed_in": "Raman", "gruneisen_parameter": 1.8, "slope_cm-1_per_GPa": 2.0, "kinetic_energy_and_motion": "Tm 93%"}, {"frequency_cm-1": 155, "symmetry": "B3u", "allowed_in": "infrared", "gruneisen_parameter": 2.3, "slope_cm-1_per_GPa": 2.6, "kinetic_energy_and_motion": "Ba 67%, Tm 24%"}, {"frequency_cm-1": 163, "symmetry": "B2g", "allowed_in": "Raman", "gruneisen_parameter": 1.5, "slope_cm-1_per_GPa": 1.8, "kinetic_energy_and_motion": "Ba 59%, Tm 37%"}, {"frequency_cm-1": 169, "symmetry": "B2g", "allowed_in": "Raman", "gruneisen_parameter": 1.6, "slope_cm-1_per_GPa": 1.9, "kinetic_energy_and_motion": "Tm 83%"}, {"frequency_cm-1": 172, "symmetry": "B3u", "allowed_in": "infrared", "gruneisen_parameter": 1.48, "slope_cm-1_per_GPa": 1.9, "kinetic_energy_and_motion": "Tm 61%, Ba 30%"}, {"frequency_cm-1": 176, "symmetry": "Ag", "allowed_in": "Raman", "gruneisen_parameter": 1.71, "slope_cm-1_per_GPa": 2.2, "kinetic_energy_and_motion": "Tm 62%, Ba 22%, O 17%"}, {"frequency_cm-1": 179, "symmetry": "B1u", "allowed_in": "infrared", "gruneisen_parameter": 1.87, "slope_cm-1_per_GPa": 2.5, "kinetic_energy_and_motion": "Ba 52%, Tm 39%"}, {"frequency_cm-1": 186, "symmetry": "B2g", "allowed_in": "Raman", "gruneisen_parameter": 1.06, "slope_cm-1_per_GPa": 1.5, "kinetic_energy_and_motion": "Tm 90%"}, {"frequency_cm-1": 187, "symmetry": "Ag", "allowed_in": "Raman", "gruneisen_parameter": 1.71, "slope_cm-1_per_GPa": 2.4, "kinetic_energy_and_motion": "Tm 60%, O 22%, Ba 18%"}, {"frequency_cm-1": 226, "symmetry": "B1u", "allowed_in": "infrared", "gruneisen_parameter": 1.4, "slope_cm-1_per_GPa": 2.3, "kinetic_energy_and_motion": "O 94%"}, {"frequency_cm-1": 226, "symmetry": "B2g", "allowed_in": "Raman", "gruneisen_parameter": 1.22, "slope_cm-1_per_GPa": 2.0, "kinetic_energy_and_motion": "O 86%"}, {"frequency_cm-1": 245, "symmetry": "B3u", "allowed_in": "infrared", "gruneisen_parameter": 1.21, "slope_cm-1_per_GPa": 2.2, "kinetic_energy_and_motion": "O 83%, Tm 16%"}, {"frequency_cm-1": 250, "symmetry": "Ag", "allowed_in": "Raman", "gruneisen_parameter": 1.01, "slope_cm-1_per_GPa": 1.9, "kinetic_energy_and_motion": "O 79%, Tm 18%"}, {"frequency_cm-1": 251, "symmetry": "B3u", "allowed_in": "infrared", "gruneisen_parameter": 1.62, "slope_cm-1_per_GPa": 3.0, "kinetic_energy_and_motion": "O 86%"}, {"frequency_cm-1": 257, "symmetry": "B2u", "allowed_in": "infrared", "gruneisen_parameter": 2.86, "slope_cm-1_per_GPa": 5.4, "kinetic_energy_and_motion": "O 88%; stretches Tm–O"}, {"frequency_cm-1": 270, "symmetry": "B1u", "allowed_in": "infrared", "gruneisen_parameter": 1.78, "slope_cm-1_per_GPa": 3.6, "kinetic_energy_and_motion": "O 85%, Tm 15%"}, {"frequency_cm-1": 273, "symmetry": "Au", "allowed_in": "neither Raman nor infrared", "gruneisen_parameter": 2.57, "slope_cm-1_per_GPa": 5.2, "kinetic_energy_and_motion": "O 93%; stretches Tm–O"}, {"frequency_cm-1": 278, "symmetry": "Ag", "allowed_in": "Raman", "gruneisen_parameter": 0.87, "slope_cm-1_per_GPa": 1.8, "kinetic_energy_and_motion": "O 76%, Tm 21%"}, {"frequency_cm-1": 282, "symmetry": "Au", "allowed_in": "neither Raman nor infrared", "gruneisen_parameter": 2.53, "slope_cm-1_per_GPa": 5.3, "kinetic_energy_and_motion": "O 93%; stretches Tm–O"}, {"frequency_cm-1": 289, "symmetry": "B1u", "allowed_in": "infrared", "gruneisen_parameter": 1.59, "slope_cm-1_per_GPa": 3.4, "kinetic_energy_and_motion": "O 88%; stretches Tm–O"}, {"frequency_cm-1": 290, "symmetry": "B3u", "allowed_in": "infrared", "gruneisen_parameter": 1.75, "slope_cm-1_per_GPa": 3.8, "kinetic_energy_and_motion": "O 91%; stretches Tm–O"}, {"frequency_cm-1": 295, "symmetry": "B1g", "allowed_in": "Raman", "gruneisen_parameter": 2.42, "slope_cm-1_per_GPa": 5.3, "kinetic_energy_and_motion": "O 96%; stretches Tm–O"}, {"frequency_cm-1": 299, "symmetry": "B2u", "allowed_in": "infrared", "gruneisen_parameter": 2.26, "slope_cm-1_per_GPa": 5.0, "kinetic_energy_and_motion": "O 97%; stretches Tm–O"}, {"frequency_cm-1": 302, "symmetry": "B3g", "allowed_in": "Raman", "gruneisen_parameter": 2.44, "slope_cm-1_per_GPa": 5.5, "kinetic_energy_and_motion": "O 98%; stretches Tm–O"}, {"frequency_cm-1": 325, "symmetry": "B2g", "allowed_in": "Raman", "gruneisen_parameter": 1.62, "slope_cm-1_per_GPa": 3.9, "kinetic_energy_and_motion": "O 95%; stretches Tm–O"}, {"frequency_cm-1": 332, "symmetry": "B3g", "allowed_in": "Raman", "gruneisen_parameter": 1.66, "slope_cm-1_per_GPa": 4.1, "kinetic_energy_and_motion": "O 98%; stretches Tm–O"}, {"frequency_cm-1": 334, "symmetry": "B3u", "allowed_in": "infrared", "gruneisen_parameter": 1.6, "slope_cm-1_per_GPa": 4.0, "kinetic_energy_and_motion": "O 94%; stretches Tm–O"}, {"frequency_cm-1": 335, "symmetry": "Ag", "allowed_in": "Raman", "gruneisen_parameter": 1.74, "slope_cm-1_per_GPa": 4.3, "kinetic_energy_and_motion": "O 99%; stretches Tm–O"}, {"frequency_cm-1": 337, "symmetry": "B1g", "allowed_in": "Raman", "gruneisen_parameter": 1.7, "slope_cm-1_per_GPa": 4.2, "kinetic_energy_and_motion": "O 99%; stretches Tm–O"}, {"frequency_cm-1": 337, "symmetry": "B2g", "allowed_in": "Raman", "gruneisen_parameter": 1.78, "slope_cm-1_per_GPa": 4.4, "kinetic_energy_and_motion": "O 97%; stretches Tm–O"}, {"frequency_cm-1": 349, "symmetry": "Au", "allowed_in": "neither Raman nor infrared", "gruneisen_parameter": 1.9, "slope_cm-1_per_GPa": 4.9, "kinetic_energy_and_motion": "O 100%; stretches Tm–O"}, {"frequency_cm-1": 350, "symmetry": "B2u", "allowed_in": "infrared", "gruneisen_parameter": 1.91, "slope_cm-1_per_GPa": 4.9, "kinetic_energy_and_motion": "O 100%; stretches Tm–O"}, {"frequency_cm-1": 366, "symmetry": "Ag", "allowed_in": "Raman", "gruneisen_parameter": 1.66, "slope_cm-1_per_GPa": 4.5, "kinetic_energy_and_motion": "O 97%; stretches Tm–O"}, {"frequency_cm-1": 371, "symmetry": "B1u", "allowed_in": "infrared", "gruneisen_parameter": 1.52, "slope_cm-1_per_GPa": 4.2, "kinetic_energy_and_motion": "O 95%; stretches Tm–O"}, {"frequency_cm-1": 383, "symmetry": "B1u", "allowed_in": "infrared", "gruneisen_parameter": 1.62, "slope_cm-1_per_GPa": 4.6, "kinetic_energy_and_motion": "O 98%; stretches Tm–O"}, {"frequency_cm-1": 383, "symmetry": "B2u", "allowed_in": "infrared", "gruneisen_parameter": 1.63, "slope_cm-1_per_GPa": 4.6, "kinetic_energy_and_motion": "O 99%; stretches Tm–O"}, {"frequency_cm-1": 385, "symmetry": "Au", "allowed_in": "neither Raman nor infrared", "gruneisen_parameter": 1.62, "slope_cm-1_per_GPa": 4.6, "kinetic_energy_and_motion": "O 99%; stretches Tm–O"}, {"frequency_cm-1": 385, "symmetry": "B1g", "allowed_in": "Raman", "gruneisen_parameter": 1.49, "slope_cm-1_per_GPa": 4.2, "kinetic_energy_and_motion": "O 99%; stretches Tm–O"}, {"frequency_cm-1": 385, "symmetry": "B3g", "allowed_in": "Raman", "gruneisen_parameter": 1.51, "slope_cm-1_per_GPa": 4.3, "kinetic_energy_and_motion": "O 100%; stretches Tm–O"}, {"frequency_cm-1": 395, "symmetry": "B3g", "allowed_in": "Raman", "gruneisen_parameter": 1.44, "slope_cm-1_per_GPa": 4.2, "kinetic_energy_and_motion": "O 99%; stretches Tm–O"}, {"frequency_cm-1": 396, "symmetry": "B2g", "allowed_in": "Raman", "gruneisen_parameter": 0.79, "slope_cm-1_per_GPa": 2.3, "kinetic_energy_and_motion": "O 96%; stretches Tm–O"}, {"frequency_cm-1": 397, "symmetry": "B1g", "allowed_in": "Raman", "gruneisen_parameter": 1.45, "slope_cm-1_per_GPa": 4.3, "kinetic_energy_and_motion": "O 100%; stretches Tm–O"}, {"frequency_cm-1": 422, "symmetry": "Ag", "allowed_in": "Raman", "gruneisen_parameter": 1.13, "slope_cm-1_per_GPa": 3.5, "kinetic_energy_and_motion": "O 99%; stretches Tm–O"}, {"frequency_cm-1": 426, "symmetry": "B3u", "allowed_in": "infrared", "gruneisen_parameter": 1.76, "slope_cm-1_per_GPa": 5.5, "kinetic_energy_and_motion": "O 98%; stretches Tm–O"}, {"frequency_cm-1": 442, "symmetry": "B2g", "allowed_in": "Raman", "gruneisen_parameter": 0.97, "slope_cm-1_per_GPa": 3.2, "kinetic_energy_and_motion": "O 99%; stretches Tm–O"}, {"frequency_cm-1": 444, "symmetry": "Ag", "allowed_in": "Raman", "gruneisen_parameter": 1.19, "slope_cm-1_per_GPa": 3.9, "kinetic_energy_and_motion": "O 99%; stretches Tm–O"}, {"frequency_cm-1": 469, "symmetry": "B3u", "allowed_in": "infrared", "gruneisen_parameter": 0.98, "slope_cm-1_per_GPa": 3.4, "kinetic_energy_and_motion": "O 95%; stretches Tm–O"}, {"frequency_cm-1": 481, "symmetry": "B1u", "allowed_in": "infrared", "gruneisen_parameter": 0.93, "slope_cm-1_per_GPa": 3.3, "kinetic_energy_and_motion": "O 94%"}, {"frequency_cm-1": 491, "symmetry": "B2g", "allowed_in": "Raman", "gruneisen_parameter": 1.06, "slope_cm-1_per_GPa": 3.9, "kinetic_energy_and_motion": "O 96%; stretches Tm–O"}, {"frequency_cm-1": 498, "symmetry": "Ag", "allowed_in": "Raman", "gruneisen_parameter": 1.06, "slope_cm-1_per_GPa": 3.9, "kinetic_energy_and_motion": "O 100%; stretches Tm–O"}, {"frequency_cm-1": 549, "symmetry": "B1u", "allowed_in": "infrared", "gruneisen_parameter": 1.12, "slope_cm-1_per_GPa": 4.6, "kinetic_energy_and_motion": "O 98%; stretches Tm–O"}, {"frequency_cm-1": 551, "symmetry": "B3u", "allowed_in": "infrared", "gruneisen_parameter": 0.89, "slope_cm-1_per_GPa": 3.6, "kinetic_energy_and_motion": "O 93%; stretches Tm–O"}, {"frequency_cm-1": 553, "symmetry": "B2g", "allowed_in": "Raman", "gruneisen_parameter": 1.29, "slope_cm-1_per_GPa": 5.3, "kinetic_energy_and_motion": "O 97%; stretches Tm–O"}, {"frequency_cm-1": 578, "symmetry": "B3u", "allowed_in": "infrared", "gruneisen_parameter": 1.17, "slope_cm-1_per_GPa": 5.0, "kinetic_energy_and_motion": "O 100%; stretches Tm–O"}, {"frequency_cm-1": 579, "symmetry": "B2g", "allowed_in": "Raman", "gruneisen_parameter": 1.23, "slope_cm-1_per_GPa": 5.3, "kinetic_energy_and_motion": "O 97%; stretches Tm–O"}, {"frequency_cm-1": 580, "symmetry": "B1u", "allowed_in": "infrared", "gruneisen_parameter": 1.09, "slope_cm-1_per_GPa": 4.7, "kinetic_energy_and_motion": "O 97%; stretches Tm–O"}, {"frequency_cm-1": 585, "symmetry": "Ag", "allowed_in": "Raman", "gruneisen_parameter": 1.25, "slope_cm-1_per_GPa": 5.4, "kinetic_energy_and_motion": "O 98%; stretches Tm–O"}], "bulk_modulus_GPa": 135, "percent_change_of_axes_for_1_percent_of_volume": {"a": 0.39, "b": 0.27, "c": 0.34}}, "structure": {"cell": {"a": 10.304, "b": 3.39, "c": 11.943}, "sites": [["Ba", "4c", 0.2466, 0.25, 0.1497], ["Tm", "4c", 0.0725, 0.25, 0.3894], ["Tm", "4c", 0.0781, 0.25, 0.892], ["O", "4c", 0.0695, 0.25, 0.5737], ["O", "4c", 0.2908, 0.25, 0.8453], ["O", "4c", 0.3866, 0.25, 0.5176], ["O", "4c", 0.4808, 0.25, 0.2828]], "relaxed_in": "r²SCAN", "starting_structure": "a calculated one from the Materials Project"}, "ground_state": {"method": "r²SCAN", "program": "our DFT code", "energy_above_hull_meV_per_atom": 0, "magnetic_order_without_4f_moments": "none"}, "notes_on_the_results": {"notes": ["A separate calculation of its harmonic spectrum, by frozen waves, found no imaginary mode at its own wavevectors.", "The remaining notes are on the crystal's structure and ground state.", "Learned potentials relaxed some other structures of this formula and put them higher, and DFT didn't calculate them, so one may still be lower."]}, "run_times": {"this_property": ["Our DFT code, r²SCAN relaxation in a fixed cell, 6 runs (28 atoms, 96 k-points): from 10 s (1 step) to 66 s (5 steps) on 16 vCPUs, summing to 3.9 min.", "Our DFT code, r²SCAN DFPT Γ-point phonons with their ground state, 3 runs (28 atoms, 24 k-points): 11 to 15 min each on 16 vCPUs (Intel Xeon), summing to 41 min.", "Together these used 12 vCPU-hours."]}}